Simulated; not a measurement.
{"formula": "MgV4O8", "space_group": "C2", "property": "infrared spectrum", "method": {"name": "r²SCAN+U (U = 1 eV on V), from the harmonic vibrations at Γ and the Born charges, with those charges from Berry phases, and with the electronic permittivity in HSE06", "program": "dft", "known_error": "In our tests of r²SCAN on 200 measured infrared and Raman lines of 41 crystals, half of the frequencies were within 1.6% and nine in ten within 7%, soft ones worst, but no intensity was compared with a measurement; none of those tests was on a magnet."}, "notes": ["In our tests HSE06's electronic permittivity was 5% below the measured one in MnO, and 7 to 25% below PBEsol+U's in four oxides.", "By symmetry, the optical modes are 18A + 18B, seen in both Raman and infrared spectra.", "Only a few kinds of bond are examined in naming a mode's motion, so it may also stretch others.", "The lines are at their harmonic, transverse frequencies. Stability away from Γ wasn't calculated. Intensities are areas, averaged over directions and for a mole of the formula as it's written. A relative one has the largest as 100. Brackets give the direction of the field that is absorbed. Only the main shares of the kinetic energy are given.", "The remaining notes are on the crystal's structure and ground state.", "The crystal's structure is within 0.1 Å of space group Imm2.", "In our tests on oxides, the gap in r²SCAN with a U missed measured ones by 0.5 eV on average, and was about as often too wide as too narrow.", "r²SCAN+U can choose the wrong magnetic order, or give one to a crystal that really has none.", "With a U, an order of the d orbitals can distort a crystal far more than it really does."], "caution": "The crystal's structure or ground state is in some doubt; see the notes after the results.", "values": {"infrared_active_lines": 36, "strongest_line_cm-1": 440, "its_intensity_km_per_mol": 2334, "total_intensity_km_per_mol": 11477, "highest_polar_longitudinal_frequency_cm-1": 756, "lines": [{"frequency_cm-1": 122, "symmetry": "B (⊥ b)", "relative_intensity": 0, "raman_active": true, "kinetic_energy": "V 89%"}, {"frequency_cm-1": 133, "symmetry": "B (⊥ b)", "relative_intensity": 0, "raman_active": true, "kinetic_energy": "V 84%, O 16%"}, {"frequency_cm-1": 170, "symmetry": "A (∥ b)", "relative_intensity": 0, "raman_active": true, "kinetic_energy": "V 78%, O 22%"}, {"frequency_cm-1": 203, "symmetry": "A (∥ b)", "relative_intensity": 7, "raman_active": true, "kinetic_energy": "V 85%"}, {"frequency_cm-1": 231, "symmetry": "B (⊥ b)", "relative_intensity": 11, "raman_active": true, "kinetic_energy": "V 58%, O 22%, Mg 20%"}, {"frequency_cm-1": 234, "symmetry": "A (∥ b)", "relative_intensity": 0, "raman_active": true, "kinetic_energy": "V 94%"}, {"frequency_cm-1": 243, "symmetry": "A (∥ b)", "relative_intensity": 0, "raman_active": true, "kinetic_energy": "V 50%, Mg 31%, O 19%"}, {"frequency_cm-1": 270, "symmetry": "B (⊥ b)", "relative_intensity": 0, "raman_active": true, "kinetic_energy": "Mg 43%, V 39%, O 18%"}, {"frequency_cm-1": 292, "symmetry": "B (⊥ b)", "relative_intensity": 25, "raman_active": true, "kinetic_energy": "O 84%"}, {"frequency_cm-1": 303, "symmetry": "A (∥ b)", "relative_intensity": 8, "raman_active": true, "kinetic_energy": "O 84%"}, {"frequency_cm-1": 329, "symmetry": "B (⊥ b)", "relative_intensity": 6, "raman_active": true, "kinetic_energy": "O 73%, Mg 20%"}, {"frequency_cm-1": 343, "symmetry": "B (⊥ b)", "relative_intensity": 7, "raman_active": true, "kinetic_energy": "O 53%, Mg 25%, V 22%"}, {"frequency_cm-1": 350, "symmetry": "A (∥ b)", "relative_intensity": 17, "raman_active": true, "kinetic_energy": "V 43%, Mg 30%, O 27%"}, {"frequency_cm-1": 360, "symmetry": "A (∥ b)", "relative_intensity": 78, "raman_active": true, "kinetic_energy": "O 84%", "motion": "stretches V–O"}, {"frequency_cm-1": 370, "symmetry": "B (⊥ b)", "relative_intensity": 13, "raman_active": true, "kinetic_energy": "O 85%"}, {"frequency_cm-1": 374, "symmetry": "A (∥ b)", "relative_intensity": 30, "raman_active": true, "kinetic_energy": "O 75%, V 24%", "motion": "stretches V–O"}, {"frequency_cm-1": 392, "symmetry": "B (⊥ b)", "relative_intensity": 0, "raman_active": true, "kinetic_energy": "O 44%, V 31%, Mg 26%"}, {"frequency_cm-1": 398, "symmetry": "A (∥ b)", "relative_intensity": 1, "raman_active": true, "kinetic_energy": "O 80%, V 20%"}, {"frequency_cm-1": 414, "symmetry": "B (⊥ b)", "relative_intensity": 56, "raman_active": true, "kinetic_energy": "O 77%, V 19%", "motion": "stretches V–O"}, {"frequency_cm-1": 436, "symmetry": "B (⊥ b)", "relative_intensity": 40, "raman_active": true, "kinetic_energy": "O 82%, V 17%", "motion": "stretches V–O"}, {"frequency_cm-1": 440, "symmetry": "B (⊥ b)", "relative_intensity": 100, "raman_active": true, "kinetic_energy": "O 71%, V 28%", "motion": "stretches V–O"}, {"frequency_cm-1": 443, "symmetry": "A (∥ b)", "relative_intensity": 0, "raman_active": true, "kinetic_energy": "O 98%", "motion": "stretches V–O"}, {"frequency_cm-1": 467, "symmetry": "A (∥ b)", "relative_intensity": 0, "raman_active": true, "kinetic_energy": "O 69%, V 31%"}, {"frequency_cm-1": 484, "symmetry": "A (∥ b)", "relative_intensity": 0, "raman_active": true, "kinetic_energy": "O 96%", "motion": "stretches V–O"}, {"frequency_cm-1": 495, "symmetry": "B (⊥ b)", "relative_intensity": 15, "raman_active": true, "kinetic_energy": "O 76%, Mg 17%"}, {"frequency_cm-1": 501, "symmetry": "A (∥ b)", "relative_intensity": 9, "raman_active": true, "kinetic_energy": "O 67%, V 31%"}, {"frequency_cm-1": 514, "symmetry": "B (⊥ b)", "relative_intensity": 4, "raman_active": true, "kinetic_energy": "O 85%", "motion": "stretches V–O"}, {"frequency_cm-1": 526, "symmetry": "A (∥ b)", "relative_intensity": 9, "raman_active": true, "kinetic_energy": "O 88%"}, {"frequency_cm-1": 549, "symmetry": "A (∥ b)", "relative_intensity": 4, "raman_active": true, "kinetic_energy": "O 93%"}, {"frequency_cm-1": 576, "symmetry": "B (⊥ b)", "relative_intensity": 6, "raman_active": true, "kinetic_energy": "O 86%", "motion": "stretches V–O"}, {"frequency_cm-1": 591, "symmetry": "A (∥ b)", "relative_intensity": 14, "raman_active": true, "kinetic_energy": "O 77%, V 23%", "motion": "stretches V–O"}, {"frequency_cm-1": 592, "symmetry": "B (⊥ b)", "relative_intensity": 9, "raman_active": true, "kinetic_energy": "O 80%, V 16%", "motion": "stretches V–O"}, {"frequency_cm-1": 604, "symmetry": "B (⊥ b)", "relative_intensity": 3, "raman_active": true, "kinetic_energy": "O 90%"}, {"frequency_cm-1": 658, "symmetry": "A (∥ b)", "relative_intensity": 2, "raman_active": true, "kinetic_energy": "O 92%", "motion": "stretches V–O"}, {"frequency_cm-1": 681, "symmetry": "B (⊥ b)", "relative_intensity": 0, "raman_active": true, "kinetic_energy": "O 77%, V 23%", "motion": "stretches V–O"}, {"frequency_cm-1": 696, "symmetry": "A (∥ b)", "relative_intensity": 12, "raman_active": true, "kinetic_energy": "O 80%, V 20%", "motion": "stretches V–O"}]}, "structure": {"cell": {"a": 8.502, "b": 7.995, "c": 5.974, "beta": 134.23}, "sites": [["Mg", "2a", 0, 0, 0], ["V", "4c", 0.0001, 0.6096, 0.7513], ["V", "4c", 0.2424, 0.8826, 0.7447], ["O", "4c", 0.0023, 0.8635, 0.7278], ["O", "4c", 0.0034, 0.3893, 0.2258], ["O", "4c", 0.2076, 0.6189, 0.2069], ["O", "4c", 0.222, 0.631, 0.7202]], "relaxed_in": "r²SCAN+U (U = 1 eV on V)", "starting_structure": "a calculated one from the Materials Project"}, "ground_state": {"method": "r²SCAN+U", "program": "dft", "energy_above_hull_meV_per_atom": 83, "magnetic_order": "antiferromagnetic"}, "notes_on_the_results": {"notes": ["The Born charges, as means over directions and each element's atoms, are 2.17 for Mg, 3.59 for V and −2.07 for O. A line's dipole needn't follow from the mean Born charges, since their principal values run from 1.32 to 7.09 for V and from −3.37 to −1.02 for O.", "The remaining notes are on the crystal's structure and ground state.", "The crystal's relaxation began in space group Imm2 with 13 atoms in the primitive cell, and didn't keep that symmetry.", "Another structure of this formula, one from the Materials Project in space group C2/m, lies 16 meV per atom below the crystal."]}, "run_times": {"this_property": ["r²SCAN+U finite-difference Γ-point phonons with their ground state (26 atoms, 147 k-points, spin-polarised): 3.4 h on 16 vCPUs (AMD EPYC).", "r²SCAN+U single point with Berry-phase polarisation, 41 runs (26 atoms, 245 k-points, spin-polarised): 4.6 to 17 min each on 16 vCPUs, summing to 6.2 h.", "HSE06 single point (26 atoms, 30 k-points, spin-polarised): 13 min on 16 vCPUs (AMD EPYC).", "HSE06 DFPT permittivity and Born charges with their ground state (26 atoms, 30 k-points, spin-polarised): 99 min on 32 vCPUs (AMD EPYC).", "Together these used 210 vCPU-hours."]}}